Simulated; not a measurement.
{"formula": "MoCr2MnAl2", "space_group": "P4mm", "property": "optical response and colour of a metal", "method": {"name": "r²SCAN", "program": "dft", "known_error": "In our tests on 21 metals, its reflectance near 633 nm missed the measured one by 4 percentage points in the median, but by 19 to 28 in copper, TiN and AuAl₂, and in an earlier test by 38 in VN."}, "notes": ["The spectrum is that of independent particles, without local fields or spin–orbit coupling. The free electrons' damping isn't calculated, but taken as 0.1 eV. The transitions between bands are smeared by 0.1 eV, and their lifetimes, which would smooth peaks and dips, are left out.", "A reflectance is a flat surface's at normal incidence, and the colour is that of its mirror reflection in daylight. They and ε are means over polarisations. The film is free-standing and has that mean ε, and the sunlight is AM1.5G. The sphere is far smaller than the wavelength, and a value for a range is a mean over photon energy.", "These are the figures of the magnetic order that is given, and can change much with that order. The plasma energy and colour can be far off if the moments are false.", "The lowest plasmon is taken as the first energy at which ε₁ rises through zero with an ε₂ under 2, or under 5 if that zero is sharp. The strongest peak of energy loss can lie far higher. Over 8 eV ε₁ often grazes zero, so the plasmon can be many eV wide, and another zero could have counted. Its energy hasn't been tested against measurement.", "The remaining notes are on the crystal's structure and ground state.", "r²SCAN puts the magnetic metals Cr, Fe and Co too low in energy beside many of their compounds, so one that has been made can seem unstable, most of all where that element is among its competing phases.", "r²SCAN can give a metal moments that are too large, or that the real one lacks, and can choose the wrong order.", "r²SCAN's large moments on Cr made several metals' volumes over 5% too large in our tests."], "structure": {"cell": {"a": 3.082, "c": 8.826}, "sites": [["Mo", "1a", 0, 0, 0], ["Cr", "1a", 0, 0, 0.3576], ["Cr", "1b", 0.5, 0.5, 0.5041], ["Mn", "1b", 0.5, 0.5, 0.8421], ["Al", "1a", 0, 0, 0.6786], ["Al", "1b", 0.5, 0.5, 0.1768]], "relaxed_in": "r²SCAN", "starting_structure": "a calculated one, made by putting other elements into a structure from the Materials Project or the Crystallography Open Database and relaxing it with the learned potential PET-OMat"}, "values": {"unscreened_plasma_energy_of_free_electrons_eV": 2.43, "least_unscreened_plasma_energy_over_polarisations_eV": 1.32, "polarisation_of_plasmon_and_onset": "across c", "lowest_plasmon_eV": 19.0, "interband_onset_eV": null, "reflectance_percent": {"450 nm": 53, "550 nm": 55, "633 nm": 52, "650 nm": 52}, "permittivity_at_633_nm": {"ε1": 13, "ε2": 25}, "interband_ε2": {"0.5 eV": 33, "0.75 eV": 29, "1 eV": 21, "1.25 eV": 22, "1.5 eV": 22, "2 eV": 25, "3 eV": 19, "5 eV": 9.5}, "colour_CIELAB": {"L*": 78, "a*": -1, "b*": 1, "C*": 1}, "sunlight_absorbed_by_an_opaque_piece_percent": 47, "daylight_through_a_10_nm_film_percent": 16, "width_of_hyperbolic_range_eV": 0.0, "absorption_of_a_small_sphere_in_water_um2_per_um3": {"400 to 700 nm": 9.8, "700 to 1350 nm": 3.6}, "mean_interband_ε2_from_800_to_2500_nm": 24}, "ground_state": {"method": "r²SCAN", "program": "dft", "energy_above_hull_meV_per_atom": 104, "magnetic_order": "ferrimagnetic"}, "notes_on_the_results": {"notes": ["The free electrons' plasma energy is 2.43 eV (2.8 across c and 1.3 along c). The plasmon is given for light polarised across c, where the crystal conducts best. That polarisation's ε₁ first rises through zero at 0.60 eV, but with an ε₂ of 36 that is too damped to count as a plasmon. The lowest zero that is sharp, or has little loss, is the plasmon at 19.00 eV.", "Up to 8 eV, the mean ε₂ of the transitions between bands has a local peak of 27 at 2.2 eV. For light polarised across c, the ε₂ of the transitions between bands is already over 1 at 0.3 eV, the lowest energy that is looked at, so no onset is given. A clear window, in which it stays under 1 just above the plasmon, is looked for only where the plasmon lies under 5 eV.", "The absorption of a small sphere of it in water has no strong, clear peak between 0.5 and 5 eV, but rises to 57 μm² per μm³ by 5 eV. The sphere's plasmon needs ε₁ near −3.5 and a small ε₂.", "From 0.3 eV, the lowest energy that is looked at, to 0.59 eV, ε₁ is negative for one polarisation and positive for another, and that is the widest of several such stretches. But to count as hyperbolic it has to be larger in size than ε₂ in both, and no such range is 0.05 eV wide. Within that stretch it comes nearest at 0.30 eV, where ε is −33 + 83i across c and 19 + 32i along c."]}, "run_times": {"this_property": ["r²SCAN single point with independent-particle optics (6 atoms, 1,014 k-points, 507-point k-mesh for the optics, 81 bands, k·p interpolation between the k-points, spin-polarised): 1.7 min on 4 vCPUs (AMD EPYC)."]}}